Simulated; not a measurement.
{"formula": "Mn5FeGe3", "space_group": "P6_3/mcm", "property": "Bader charges", "method": {"name": "r²SCAN, with Bader's analysis of the density", "program": "our DFT code", "known_error": "In our tests on over 100 crystals, our DFT code's and VASP's mean charges of an element differed by 0.01 e in the median, and by about 0.3 e at most, in perchlorates, where our DFT code's match a calculation with all the electrons."}, "notes": ["Sites are numbered by element in the order of the structure's list, and are given only where an element's atoms differ by 0.05 e or more.", "A Bader charge is not an oxidation state: in a salt it's usually smaller, and in an alloy it also counts how the atoms share the space.", "Our own script averages the atoms' charges, and gives any maximum of the density on a bond between two like atoms of a non-metal or metalloid to those atoms.", "Electrons between the atoms, as in an electride, count as an atom's unless the density has a maximum there.", "The remaining notes are on the crystal's structure and ground state.", "r²SCAN puts the magnetic metals Cr, Fe and Co too low in energy beside many of their compounds, so one that has been made can seem unstable, most of all where that element is among its competing phases.", "r²SCAN can give a metal moments that are too large, or that the real one lacks, and can choose the wrong order.", "r²SCAN's large moments on Mn made several metals' volumes over 5% too large in our tests."], "caution": "The crystal's structure or ground state is in some doubt; see the notes after the results.", "structure": {"cell": {"a": 7.381, "c": 5.276}, "sites": [["Mn", "4d", "1/3", "2/3", 0], ["Mn", "6g", 0.3006, 0, 0.25], ["Fe", "2b", 0, 0, 0], ["Ge", "6g", 0.642, 0, 0.25]], "relaxed_in": "r²SCAN", "starting_structure": "a calculated one from the Alexandria database"}, "values": {"mean_charges_e": {"Mn": 0.45, "Fe": 0.05, "Ge": -0.76}, "charges_of_unlike_sites_e": {"Mn1": 0.51, "Mn2": 0.4}, "mean_basin_volumes_Å3": {"Mn": 11.8, "Fe": 12.6, "Ge": 17.6}}, "ground_state": {"method": "r²SCAN", "program": "our DFT code", "energy_above_hull_meV_per_atom": 69, "magnetic_order": "antiferromagnetic", "kind_of_order_is_decided_in_this_method": false}, "notes_on_the_results": {"notes": ["The remaining notes are on the crystal's structure and ground state.", "The magnetic order is undecided, since the lowest states are too close to rank with confidence.", "In its magnetic order, a distortion strains the crystal by up to 0.5% and shifts atoms by up to 0.04 Å, which is averaged out in the structure that is given."]}, "run_times": {"this_property": ["Our DFT code, r²SCAN single point with Bader charges (36 atoms, 240 k-points, spin-polarised): 3.3 min on 16 vCPUs (AMD EPYC)."]}}